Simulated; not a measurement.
{"formula": "Hf2AlSi", "space_group": "Amm2", "property": "electric field gradients and quadrupole couplings", "method": {"name": "r²SCAN", "program": "dft", "known_error": "In our tests on 74 crystals, 83 quadrupole couplings of various elements lay typically 10% from the measured ones, and within 25% four times in five, though small ones can be far off."}, "notes": ["The gradients are for atoms at rest. Vzz is the tensor's principal value of largest size. A coupling is the size of eQVzz/h, for the isotope's tabulated quadrupole moment Q (Stone, IAEA, INDC(NDS)-0833, 2021). A site's number counts its element's sites in the structure's order.", "Spin–orbit coupling is left out, which can move the gradients at and beside Hf. In our tests it moved some heavy elements' by next to nothing, and Bi's in Bi₂Se₃ by over half."], "caution": "Some of these results are doubtful; see the notes after them.", "values": {"sites": {"Hf1": {"Vzz_1e21_V_per_m2": -10.0, "asymmetry": 0.32, "isotope": "177Hf", "quadrupole_coupling_size_MHz": 818, "highest_NQR_line_MHz": 173}, "Hf2": {"Vzz_1e21_V_per_m2": 0.65, "asymmetry": 0.25, "isotope": "177Hf", "quadrupole_coupling_size_MHz": 53.3, "highest_NQR_line_MHz": 11.3}, "Al": {"Vzz_1e21_V_per_m2": 0.75, "asymmetry": 0.29, "Vzz_axis": "along a", "isotope": "27Al", "quadrupole_coupling_size_MHz": 2.64, "highest_NQR_line_MHz": 0.78}, "Si": {"Vzz_1e21_V_per_m2": -0.59, "asymmetry": 0.33}}}, "structure": {"cell": {"a": 3.81, "b": 3.746, "c": 10.069}, "sites": [["Hf", "2a", 0, 0, 0], ["Hf", "2b", 0.5, 0, 0.2956], ["Al", "2a", 0, 0, 0.7249], ["Si", "2b", 0.5, 0, 0.5694]], "relaxed_in": "r²SCAN", "starting_structure": "a calculated one from the Materials Project"}, "ground_state": {"method": "r²SCAN", "program": "dft", "energy_above_hull_meV_per_atom": 51, "magnetic_order": "none"}, "notes_on_the_results": {"notes": ["By Löwdin's projections, Al's p orbital along the axis of Vzz holds 0.74 electrons, and the two across it 0.85 each on average. These counts move charge from anions to cations, so they compare only between sites with like neighbours, and to about 0.03 electron. In our tests an imbalance of under 0.2 electron followed the gradient poorly.", "At Hf1, Hf2 and Si, a coarser mesh of k-points may change the gradient by up to a quarter, or by 0.04 × 10²¹ V/m² where it is small."]}, "run_times": {"this_property": ["r²SCAN single point with electric field gradients, 2 runs (4 atoms): 19 s (5,400 k-points) and 45 s (13,794 k-points) on 16 vCPUs (AMD EPYC).", "r²SCAN single point (4 atoms, 2,880 k-points): 42 s on 4 vCPUs (AMD EPYC).", "Together these used 20 vCPU-minutes."]}}